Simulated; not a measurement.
{"what": "The passage of one Mn atom through monolayer 1H-WSe₂ with no defect, at 6% biaxial tension.", "series": ["Metals through monolayer 1H-WSe₂ with no defect, at 6% biaxial tension (the metal changes)", "Mn through monolayer 1H-WSe₂ with no defect, under biaxial tension (the strain changes)"], "method": "Plane-wave PAW DFT in our DFT code, with a smooth cutoff about 480 eV, Gaussian smearing of 0.01 eV, a dipole correction and a search for lower electronic states at each minimum and top. Structures, and every value that names no other method, are from r²SCAN+rVV10 on Γ alone, at its own lattice constant. The values of HSE06+rVV10, rev-vdW-DF2, RPBE are single points at those structures, and not their own minima or saddles. HSE06's rVV10 has our DFT code's own fitted damping. RPBE has no dispersion. Each value under energies includes the change that r²SCAN+rVV10 gave on a Γ-centred 3×3 k-mesh. The periodic cell is neutral, with one guest, and the sheet free-standing, with no substrate, metal film or field. Energies are static, with no zero-point or thermal terms, and with collinear spin and no spin–orbit coupling.", "search": "The learned potential PET-MAD-S 1.6 proposed the structures: it dropped the atom on up to ten spots of each face (or of one, where they're alike) and put it at 16 random places in the sheet, all within 2.6 Å of the cell's middle, and relaxed 14 ways through, of which 2 had their minima relaxed in DFT. The minima and tops given here were then relaxed in r²SCAN+rVV10, with every atom free and the cell fixed, the tops by a climbing elastic band. The atom was also dropped on any of the usual sites that those lacked, and straight over the potential's best landing, in r²SCAN+rVV10 itself. The path is the lowest over all those hops, which may be joined through copies by symmetry. Hops that looked far lower than the highest weren't climbed. No path was tried on which the atom stays behind in place of one of the sheet's, so a lower route may exist.", "lab_check": "The barriers are unchecked, as we found no measured one for a metal's passage through a known opening. Against related measurements, mostly on supported sheets or bulk crystals, r²SCAN+rVV10 missed two of our marks. Taking a top under the free atom's energy plus 0.3 eV as passable, it gave 4 of 5 reported outcomes (3 of them inferred with DFT's help), but not the only one that was blocked, Au at bilayer silica. For K on graphene it gave a binding 46% (0.46 eV) stronger, and a height just over 7% lower, than those on graphite, against marks of 25% and 7%. It met our marks on 6 bond lengths in graphene's holes (1.2% off on average; 4 are EXAFS fits of N-doped carbon powders) and on adatoms' sites and magnetism (5 of 6 right, but not Co's site).", "known_errors": "The search can miss a lower path or minimum. A second one, with other random starts and twice the effort, moved 5 of 58 random cases' barriers by over 0.1 eV: one down by 0.4 eV (53%), and four up by 8 to 14%. Another learned potential led DFT to a barrier over 0.1 eV lower in 2 of 27 (by 4 to 5%), and to such a deeper minimum in 1 of 28 (by 7% of its binding). Cells about twice as large moved 10 barriers by 0.05 eV on average (1.5% of their mean, but 45% of the smallest), and their binding energies by up to 7%, though the cases that depend most on the k-mesh weren't among them. In 4 cases VASP, on the same structures, differed by up to 0.02 eV in the barrier (at most 8%) and up to 0.13 eV in the binding energy (29% of that one).", "definitions": "A minimum counts if the guest has pulled none of the sheet's atoms from its place, or else only where no other was found. A landing is the lowest such one that an atom dropped from that side relaxed into, which can lie within the sheet, or at which the proposed paths stopped at over 2.2 Å from the middle on that side, if the way from there has the same top. A barrier is the path's top over that landing, so it leaves out the energy to get away again afterwards. The binding energy is the free atom's and the empty sheet's, less that of the deepest minimum that counts, which needn't lie on the path. A height is over the sheet's middle plane, as that lies about the atom. The solid metal is Mn started in its antiferromagnetic γ form, which in r²SCAN+rVV10 slides to bcc.", "empty_sheet": {"cell": "W27Se54", "unstrained_lattice_constant_A": 3.299, "faces_are_alike": true, "widest_straight_channel_radius_to_the_nuclei_A": 2.02, "cell_moment_muB": {"r²SCAN+rVV10": 0.0, "HSE06+rVV10": 0.0, "rev-vdW-DF2": 0.0, "RPBE": 0.0}, "highest_filled_and_lowest_empty_level_from_the_upper_vacuum_eV": {"r²SCAN+rVV10": [-5.33, -4.56], "HSE06+rVV10": [-5.57, -4.47]}}, "free_atom_moment_muB": {"r²SCAN+rVV10": 5.0, "HSE06+rVV10": 5.0, "rev-vdW-DF2": 5.0, "RPBE": 5.0}, "outcome": "A trap lies on the path, out of which the atom has to climb about 1.2 eV in r²SCAN+rVV10, more than the barrier from above. In r²SCAN+rVV10 the cell's moment is 7 μB at the upper landing and 3 at the top, so the barrier assumes that the spin changes freely on the way.", "energies": {"barrier_from_above_eV": {"r²SCAN+rVV10": 0.49, "HSE06+rVV10": 0.62, "rev-vdW-DF2": 0.14, "RPBE": 0.31}, "binding_energy_eV": {"r²SCAN+rVV10": 2.04, "HSE06+rVV10": 1.4, "rev-vdW-DF2": 2.37, "RPBE": 1.52}, "top_over_the_free_atom_eV": {"r²SCAN+rVV10": -0.76, "HSE06+rVV10": -0.44, "rev-vdW-DF2": -0.68, "RPBE": -0.06}, "top_over_the_deepest_minimum_eV": {"r²SCAN+rVV10": 1.27, "HSE06+rVV10": 0.96, "rev-vdW-DF2": 1.69, "RPBE": 1.45}, "deepest_minimum_over_the_solid_metal_eV": {"r²SCAN+rVV10": 1.42}, "top_over_the_solid_metal_eV": {"r²SCAN+rVV10": 2.69}}, "agreement": {"barrier_from_above": "The 4 functionals span 0.48 eV (98% of r²SCAN+rVV10's value), and agree on the sign.", "binding_energy": "The 4 functionals span 0.97 eV (48% of r²SCAN+rVV10's value), and agree on the sign.", "top_over_the_free_atom": "The 4 functionals span 0.70 eV (92% of r²SCAN+rVV10's value), and agree on the sign."}, "landing_from_above": {"height_A": 3.24, "nearest_neighbours_A": {"Se": [2.66, 2.66, 2.66], "W": [3.23]}, "guest_hirshfeld_moment_muB": 5.39, "guest_bader_charge_e": 0.72, "largest_move_of_a_sheet_atom_A": 0.06, "cell_moment_muB": {"r²SCAN+rVV10": 7.0, "HSE06+rVV10": 7.0, "rev-vdW-DF2": 5.0, "RPBE": 5.0}, "about_the_moments": "On the finer k-mesh r²SCAN+rVV10 gives the cell 6.56 μB, so these moments, and the splitting of any levels, come partly from the coarser one.", "highest_filled_and_lowest_empty_level_from_the_upper_vacuum_eV": {"r²SCAN+rVV10": [-4.54, -4.42], "HSE06+rVV10": [-4.64, -4.34]}}, "deepest_minimum": {"height_A": -0.01, "nearest_neighbours_A": {"W": [2.39, 2.39, 2.39], "Se": [2.58, 2.58, 2.58, 2.59, 2.59, 2.59]}, "guest_hirshfeld_moment_muB": 2.69, "guest_bader_charge_e": 0.62, "largest_move_of_a_sheet_atom_A": 0.37, "cell_moment_muB": {"r²SCAN+rVV10": 3.0, "HSE06+rVV10": 3.0, "rev-vdW-DF2": 3.0, "RPBE": 3.0}, "highest_filled_and_lowest_empty_level_from_the_upper_vacuum_eV": {"r²SCAN+rVV10": [-4.97, -4.56], "HSE06+rVV10": [-5.2, -4.49]}}, "top_of_the_path": {"height_A": 1.95, "nearest_neighbours_A": {"Se": [2.28, 2.4], "W": [2.48]}, "guest_hirshfeld_moment_muB": 3.93, "guest_bader_charge_e": 0.83, "sheet_bonds_opened": ["Se–W from 2.58 to 3.86 Å"], "largest_move_of_a_sheet_atom_A": 0.91, "cell_moment_muB": {"r²SCAN+rVV10": 3.0, "HSE06+rVV10": 3.0, "rev-vdW-DF2": 3.0, "RPBE": 3.0}, "highest_filled_and_lowest_empty_level_from_the_upper_vacuum_eV": {"r²SCAN+rVV10": [-4.82, -4.43], "HSE06+rVV10": [-5.09, -4.33]}, "energy_of_bending_the_sheet_alone_eV": 2.64}, "path": {"about": "From above to below, in r²SCAN+rVV10, without the finer mesh. Energies count from the landing from above, and the images' include the smearing's entropy.", "steps": [{"minimum_eV": 0.0, "height_A": 3.24, "nearest_neighbours_A": {"Se": [2.66, 2.66, 2.66], "W": [3.23]}}, {"hop": "climbed", "top_eV": 0.55, "images_height_A": [3.24, 2.61, 2.2, 1.95, 1.53, 1.07], "images_eV": [0.0, 0.37, 0.31, 0.55, 0.12, -0.17], "images_cell_moment_muB": [7.0, 3.0, 3.0, 3.0, 3.0, 3.0], "its_dips_relaxed": [{"minimum_eV": 0.3, "height_A": 2.23, "nearest_neighbours_A": {"Se": [2.32, 2.49, 2.52], "W": [2.49]}}]}, {"minimum_eV": -0.17, "height_A": 1.07, "nearest_neighbours_A": {"Se": [2.31, 2.44, 2.45], "W": [2.42, 2.52, 2.73]}}, {"hop": "climbed", "top_eV": -0.16, "images_height_A": [1.07, 1.0, 0.82, 0.51, 0.24, -0.01], "images_eV": [-0.17, -0.16, -0.33, -0.55, -0.63, -0.64], "images_cell_moment_muB": [3.0, 3.0, 3.0, 3.0, 3.0, 3.0]}, {"minimum_eV": -0.64, "height_A": -0.01, "nearest_neighbours_A": {"W": [2.39, 2.39, 2.39], "Se": [2.58, 2.58, 2.58, 2.59, 2.59, 2.59]}}, {"hop": "a copy of another by symmetry", "top_eV": -0.16, "images_height_A": [0.01, -0.24, -0.51, -0.82, -1.0, -1.07], "images_eV": [-0.64, -0.63, -0.55, -0.33, -0.16, -0.17], "images_cell_moment_muB": [3.0, 3.0, 3.0, 3.0, 3.0, 3.0]}, {"minimum_eV": -0.17, "height_A": -1.07, "nearest_neighbours_A": {"Se": [2.31, 2.44, 2.45], "W": [2.42, 2.52, 2.73]}}, {"hop": "a copy of another by symmetry", "top_eV": 0.55, "images_height_A": [-1.07, -1.53, -1.95, -2.2, -2.61, -3.24], "images_eV": [-0.17, 0.12, 0.55, 0.31, 0.37, 0.0], "images_cell_moment_muB": [3.0, 3.0, 3.0, 3.0, 3.0, 7.0], "its_dips_relaxed": [{"minimum_eV": 0.3, "height_A": -2.23, "nearest_neighbours_A": {"Se": [2.32, 2.49, 2.52], "W": [2.49]}}]}, {"minimum_eV": 0.0, "height_A": -3.24, "nearest_neighbours_A": {"Se": [2.66, 2.66, 2.66], "W": [3.23]}}]}, "structures": {"about": "Cartesian positions in Å, from r²SCAN+rVV10, of the guest and of 24 of the sheet's atoms about its way.", "cell": [[15.737, 9.086, 0.0], [-15.737, 9.086, 0.0], [0.0, 0.0, 17.0]], "empty": ["W 3.50 2.02 0.00", "Se -3.50 4.04 1.60", "Se -3.50 4.04 -1.60", "W 0.00 2.02 0.00", "Se 1.75 1.01 1.60", "Se 1.75 1.01 -1.60", "W -1.75 5.05 0.00", "Se 0.00 4.04 1.60", "Se 0.00 4.04 -1.60", "W 1.75 5.05 0.00", "Se 3.50 4.04 1.60", "Se 3.50 4.04 -1.60", "W 0.00 -4.04 0.00", "W -1.75 -1.01 0.00", "Se 0.00 -2.02 1.60", "Se 0.00 -2.02 -1.60", "W 1.75 -1.01 0.00", "Se 3.50 -2.02 1.60", "Se 3.50 -2.02 -1.60", "Se -3.50 -2.02 1.60", "Se -3.50 -2.02 -1.60", "W -3.50 2.02 0.00", "Se -1.75 1.01 1.60", "Se -1.75 1.01 -1.60"], "landing_from_above": ["Mn 0.00 2.02 3.27", "W 3.52 2.04 0.01", "Se -3.53 4.05 1.61", "Se -3.51 4.05 -1.60", "W 0.00 2.02 0.04", "Se 1.80 0.98 1.61", "Se 1.75 1.01 -1.56", "W -1.78 5.06 0.01", "Se 0.00 4.10 1.61", "Se 0.00 4.04 -1.56", "W 1.78 5.06 0.01", "Se 3.53 4.06 1.61", "Se 3.51 4.05 -1.60", "W 0.00 -4.06 0.00", "W -1.74 -1.04 0.01", "Se 0.00 -2.05 1.61", "Se 0.00 -2.04 -1.60", "W 1.74 -1.05 0.01", "Se 3.51 -2.04 1.60", "Se 3.49 -2.03 -1.60", "Se -3.51 -2.04 1.60", "Se -3.49 -2.02 -1.60", "W -3.53 2.04 0.01", "Se -1.80 0.98 1.61", "Se -1.75 1.01 -1.56"], "deepest_minimum": ["Mn 0.00 0.00 -0.01", "W 3.54 2.04 0.00", "Se -3.49 4.06 1.60", "Se -3.49 4.06 -1.60", "W 0.00 2.39 0.00", "Se 1.78 1.03 1.57", "Se 1.78 1.03 -1.57", "W -1.74 5.12 0.00", "Se 0.00 4.24 1.68", "Se 0.00 4.24 -1.68", "W 1.74 5.12 0.00", "Se 3.49 4.06 1.60", "Se 3.49 4.06 -1.60", "W 0.00 -4.09 0.00", "W -2.07 -1.19 0.00", "Se 0.00 -2.05 1.57", "Se 0.00 -2.05 -1.57", "W 2.07 -1.19 0.00", "Se 3.67 -2.12 1.68", "Se 3.67 -2.12 -1.68", "Se -3.67 -2.12 1.68", "Se -3.67 -2.12 -1.68", "W -3.54 2.04 0.00", "Se -1.78 1.03 1.57", "Se -1.78 1.03 -1.57"], "top_of_the_path": ["Mn -0.24 1.11 2.09", "W 3.62 2.04 -0.07", "Se -3.52 4.06 1.66", "Se -3.48 3.98 -1.53", "W 0.39 2.23 -0.04", "Se 2.11 0.96 1.65", "Se 1.91 0.96 -1.64", "W -1.73 5.04 0.04", "Se 0.08 4.14 1.64", "Se 0.01 4.15 -1.65", "W 1.76 5.13 -0.04", "Se 3.54 4.08 1.53", "Se 3.52 4.08 -1.65", "W -0.01 -4.02 0.06", "W -1.92 -1.12 0.19", "Se 0.02 -1.98 1.69", "Se -0.06 -1.94 -1.46", "W 1.86 -1.02 0.04", "Se 3.60 -2.06 1.60", "Se 3.52 -2.04 -1.61", "Se -3.69 -2.18 1.68", "Se -3.53 -2.04 -1.55", "W -3.64 2.01 0.14", "Se -2.48 0.70 2.05", "Se -1.67 1.04 -1.22"]}, "run_times": ["relaxation with r²SCAN+rVV10 in our DFT code (3 atoms): 8 s on 8 vCPUs (AMD EPYC).", "starting structures, relaxed by the learned potential PET-MAD-S 1.6 (81 atoms): 40 s on 4 vCPUs (AMD EPYC).", "r²SCAN+rVV10 relaxations in our DFT code, with searches for lower electronic states, 11 runs (81 to 82 atoms): 154 to 1,777 s each on 16 vCPUs (AMD EPYC, Intel Xeon).", "a search for resting places and paths, by the learned potential PET-MAD-S 1.6 (82 atoms): 589 s on 8 vCPUs (Intel Xeon).", "r²SCAN+rVV10 climbing elastic band in our DFT code, with a search for lower electronic states at its top, 3 runs (82 atoms): 1,969 to 2,181 s each on 16 vCPUs (Intel Xeon).", "single points in our DFT code, with searches for lower electronic states, by r²SCAN+rVV10, rev-vdW-DF2, RPBE, 5 runs (1 to 82 atoms): 38 to 2,819 s each on 16 vCPUs (AMD EPYC, Intel Xeon).", "HSE06+rVV10 single point in our DFT code, started from r²SCAN+rVV10's, with searches for lower electronic states, 3 runs (82 atoms): 44 to 75 s each on one H100.", "single points in our DFT code, with searches for lower electronic states, by r²SCAN+rVV10 (81 atoms): 484 s on 16 vCPUs (Intel Xeon).", "HSE06+rVV10 single point in our DFT code, started from r²SCAN+rVV10's, with searches for lower electronic states, 2 runs (1 to 81 atoms): 14 to 46 s each on one H200.", "r²SCAN+rVV10 relaxation of the solid metal in our DFT code (2 atoms): 13 s on 8 vCPUs (AMD EPYC)."]}